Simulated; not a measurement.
{"material": "amorphous SiO₂/largely crystalline HfO₂ with an oxide layer of 50% Dy and 50% Ga", "family": "dipole layers between amorphous silica and largely crystalline hafnia", "design": {"dopant": "Ga", "codopant": "Dy", "share": 50}, "added_cations_1e14_per_cm2": {"Dy": 3.63, "Ga": 3.63}, "method": "Learned potentials made this structure. NEP89 quenched the two films, and PET-MAD relaxed them, and then, with every mass set to 25 u, melted the middle of the stack at 5000 K, held it at 3200 K for 4.5 ps, cooled it to 1400 K in 9 ps and then to 100 K, and relaxed it. r²SCAN in our DFT code at 500 eV (PAW, Γ point, dipole correction) then relaxed it for up to 12 steps, towards 0.12 eV/Å. Atoms tagged 0 stayed where the potentials put them, and those tagged 2 moved as one body. The undoped stacks' and crystalline oxides' values were calculated beforehand in our DFT code, with the same PAW files. A threshold shift is the vacuum step of a blank, which is the same stack with a layer of HfO₂, less this stack's. The learned potential is poor for open 4f shells, so it melted Y in place of Dy, and only the DFT relaxation tells the two apart. There Dy is trivalent, with its 4f electrons held in the core, so their levels are left out of the gap.", "check_against_measurements": "This method missed its check: for six elements, differences between mean shifts were 0.32 V off, where 0.25 was allowed and predicting no change gives 0.44. That supports a large change's direction, and not its size. The other quantities are unchecked. Measured with Dy alone, in other stacks: about −0.25 V from a 1 nm cap, of which an unknown share reached the interface (Van Elshocht et al., Journal of Vacuum Science and Technology B 27, 209, 2009). No measured shift was compared for Ga.", "limits": "There is no silicon channel, gate metal or fixed charge, and the layer was put at the interface by hand. The potentials have no explicit long-range electrostatics. PET-MAD's energies favour large dipoles more than r²SCAN's do, so it probably exaggerates differences between layers. The slab's free faces can set its gap. The melt's height is fixed by an assumed volume for each oxide, which the added thickness mostly repeats.", "note": "This is one small glass. Its step scatters from glass to glass by 0.6 to 1.2 V, depending on the layer, so only the mean of many is a prediction. A state's shares are as our DFT code divides it among the atoms, and another division would give other shares.", "caution": "Some of these results are doubtful; see the notes after them.", "zero_of_the_shifts": "The blank only adds HfO₂ to HfO₂, which should shift nothing, yet its vacuum step lies 0.26 ± 0.05 V from that of the stack with no layer, for an unknown cause. So the zero of these shifts is unsure by about that much, and those from the blank were mostly more negative than the measured ones. This layer's mean shift is negative from the blank and positive from the stack with no layer, so the calculation doesn't show which way it moves a threshold.", "threshold_shift_of_all_cells_V": {"mean": -0.204, "standard_error": 0.069, "cells": 127, "mean_from_the_stack_with_no_layer": 0.061}, "r2SCAN": {"vacuum_step_hafnia_less_silica_eV": -1.162, "slab_gap_eV": 4.168, "highest_filled_state_shares": {"O": 0.96, "Si": 0.0, "Hf": 0.04, "Ga": 0.0, "Dy": 0.0}, "lowest_empty_state_shares": {"O": 0.52, "Si": 0.01, "Hf": 0.21, "Ga": 0.17, "Dy": 0.09}, "threshold_shift_V": -0.841, "largest_force_left_eV_per_angstrom": 0.11, "dopants": {"Dy": {"effective_coordination_number": 5.77, "oxygen_bond_angstrom": 2.292, "share_of_its_oxygens_on_Si": 0.43, "share_of_its_oxygens_on_Hf": 0.67}, "Ga": {"effective_coordination_number": 4.36, "oxygen_bond_angstrom": 1.882, "share_of_its_oxygens_on_Si": 0.41, "share_of_its_oxygens_on_Hf": 0.71}}, "Si_O_Si_bridges": 42, "oxygens_on_one_Si": 12, "O_O_bonds": 0}, "structure_from_the_learned_potentials": {"cell_angstrom": [10.5, 10.5, 30.0], "elements": "O O Si O Si Si Si O O O O Si O O O O O O O Si O Si O Si O Si Si O O Si O Si O O O O O Si O O Si O Si Si O O Si O O O O Si Si O O O Si O Si O O O O O O O O Si O Si Si O Hf O O Hf O Hf O O Hf O Hf O O O O O Hf Hf O O Hf O O O O Hf O O Hf O O O O O O O Hf Hf O O O O Hf O Hf O Hf Hf O O Hf Hf Hf O O Hf O O Hf O Hf O O O O Hf O Hf O O O O O Ga O O O O O O Dy Dy O O O Ga Ga Ga Dy Dy O O", "tags": "01110001101101101001010101101101101111000100010111111011000110001001110122111111122221211221121121211211112212212122222112221121222221112211212111111111111111111111", "positions_angstrom": [[1.367, 3.552, 9.487], [3.572, 4.729, 10.582], [7.705, 5.482, 10.904], [8.381, 6.552, 11.895], [2.68, 0.043, 7.692], [1.785, 3.06, 7.991], [7.221, 2.867, 6.376], [4.23, 8.568, 13.495], [8.202, 9.185, 11.909], [1.906, 1.447, 7.924], [5.789, 9.945, 11.851], [5.35, 9.745, 13.431], [5.672, 4.278, 9.079], [0.293, 8.351, 16.0], [6.536, 9.392, 14.478], [3.459, 10.0, 9.038], [6.696, 4.36, 18.76], [0.466, 3.497, 7.066], [2.461, 7.602, 9.018], [1.959, 2.992, 13.486], [6.526, 1.433, 5.975], [9.257, 7.773, 15.838], [8.234, 2.994, 7.728], [7.215, 10.158, 11.064], [9.153, 5.465, 6.998], [8.91, 7.889, 12.63], [0.325, 0.744, 13.479], [6.089, 9.77, 7.209], [7.561, 1.249, 11.32], [6.594, 3.692, 14.816], [8.081, 5.749, 9.316], [0.649, 9.347, 11.393], [5.093, 4.165, 15.01], [5.876, 3.805, 6.589], [2.295, 6.966, 13.147], [10.452, 8.089, 12.142], [6.089, 5.657, 11.138], [2.115, 4.058, 10.847], [10.291, 7.312, 8.311], [7.688, 7.738, 7.786], [4.943, 3.433, 7.9], [0.459, 2.356, 13.474], [8.811, 6.591, 8.119], [9.366, 3.856, 6.846], [3.839, 0.305, 6.544], [3.931, 7.843, 11.049], [5.399, 0.698, 6.941], [2.428, 2.869, 11.934], [6.966, 2.716, 16.124], [8.792, 7.908, 14.247], [2.174, 9.327, 11.914], [1.264, 5.719, 13.124], [7.052, 2.691, 11.896], [5.242, 8.067, 8.999], [8.009, 3.922, 11.375], [1.157, 5.144, 11.591], [3.756, 8.474, 9.57], [8.5, 3.417, 5.456], [6.584, 8.789, 8.376], [5.538, 3.088, 11.428], [10.384, 5.799, 13.886], [1.533, 9.385, 7.396], [3.312, 3.668, 7.689], [7.314, 9.8, 9.425], [4.688, 0.587, 14.037], [0.505, 9.265, 9.788], [5.182, 1.82, 8.131], [3.136, 8.129, 12.412], [6.971, 2.525, 13.563], [5.156, 4.449, 10.606], [1.046, 8.33, 8.574], [0.124, 0.272, 11.952], [8.424, 9.718, 23.009], [4.926, 0.654, 24.536], [8.394, 7.026, 20.724], [1.575, 0.169, 19.016], [1.444, 9.532, 20.83], [5.004, 5.752, 18.764], [8.295, 9.565, 20.603], [6.281, 9.44, 18.868], [9.812, 2.634, 17.794], [10.171, 5.586, 22.728], [1.419, 4.467, 23.013], [3.174, 0.33, 22.725], [3.172, 5.578, 22.718], [10.215, 9.708, 18.917], [10.174, 0.335, 22.717], [4.889, 9.462, 20.962], [1.185, 5.576, 19.017], [6.673, 7.054, 24.11], [1.421, 0.652, 24.538], [3.766, 4.081, 18.462], [3.316, 0.506, 15.506], [1.419, 3.094, 24.488], [1.305, 7.002, 20.652], [3.153, 1.164, 19.935], [4.918, 3.096, 24.491], [8.409, 5.677, 19.217], [3.171, 3.052, 22.531], [1.781, 10.374, 16.99], [6.846, 3.069, 20.307], [8.42, 5.906, 24.544], [4.694, 6.643, 16.992], [1.742, 4.29, 20.563], [3.021, 6.66, 18.942], [8.259, 1.822, 19.085], [10.172, 8.309, 22.531], [6.672, 8.307, 22.527], [6.645, 8.13, 20.425], [10.173, 7.056, 24.116], [4.923, 5.904, 24.533], [4.953, 6.917, 20.478], [10.174, 3.059, 22.53], [9.943, 4.4, 18.73], [3.174, 7.051, 24.106], [3.173, 8.303, 22.522], [10.174, 1.802, 24.111], [6.674, 0.335, 22.72], [6.674, 1.8, 24.115], [3.298, 3.144, 20.218], [6.714, 0.316, 16.991], [8.424, 0.652, 24.537], [1.423, 9.717, 23.009], [3.173, 1.801, 24.116], [10.141, 8.24, 20.41], [5.019, 4.024, 20.84], [8.422, 8.348, 24.483], [3.103, 7.988, 20.489], [4.922, 8.346, 24.48], [8.425, 3.094, 24.485], [4.922, 4.463, 23.012], [6.674, 5.582, 22.721], [8.423, 4.469, 23.015], [0.976, 2.026, 18.61], [1.796, 5.601, 17.046], [8.248, 4.367, 20.834], [1.425, 8.346, 24.482], [4.924, 9.717, 23.009], [5.586, 1.708, 19.234], [8.244, 10.346, 18.492], [1.425, 5.905, 24.539], [4.087, 1.851, 16.804], [6.668, 3.056, 22.534], [10.1, 6.896, 18.865], [1.514, 0.076, 14.409], [4.688, 0.044, 19.495], [7.705, 4.783, 14.546], [9.596, 0.225, 14.388], [9.047, 6.285, 16.404], [2.745, 2.373, 14.726], [6.825, 6.921, 18.659], [4.094, 9.261, 16.182], [6.062, 8.474, 16.696], [3.279, 4.05, 16.163], [2.099, 4.555, 13.958], [8.308, 8.79, 16.734], [10.013, 3.438, 16.038], [9.408, 4.928, 15.194], [5.814, 1.897, 17.364], [0.217, 10.208, 15.974], [7.635, 0.738, 15.076], [2.669, 7.764, 16.975], [9.405, 0.738, 16.915], [3.258, 9.28, 18.862]]}, "structure_after_r2SCAN": {"cell_angstrom": [10.5, 10.5, 30.0], "elements": "O O Si O Si Si Si O O O O Si O O O O O O O Si O Si O Si O Si Si O O Si O Si O O O O O Si O O Si O Si Si O O Si O O O O Si Si O O O Si O Si O O O O O O O O Si O Si Si O Hf O O Hf O Hf O O Hf O Hf O O O O O Hf Hf O O Hf O O O O Hf O O Hf O O O O O O O Hf Hf O O O O Hf O Hf O Hf Hf O O Hf Hf Hf O O Hf O O Hf O Hf O O O O Hf O Hf O O O O O Ga O O O O O O Dy Dy O O O Ga Ga Ga Dy Dy O O", "tags": "01110001101101101001010101101101101111000100010111111011000110001001110122111111122221211221121121211211112212212122222112221121222221112211212111111111111111111111", "positions_angstrom": [[1.367, 3.552, 9.487], [3.533, 4.848, 10.507], [7.663, 5.606, 10.89], [8.333, 6.756, 11.783], [2.68, 0.043, 7.692], [1.785, 3.06, 7.991], [7.221, 2.867, 6.376], [4.254, 8.75, 13.427], [8.144, 9.365, 11.892], [1.906, 1.447, 7.924], [5.697, 10.108, 11.682], [5.25, 10.045, 13.266], [5.672, 4.278, 9.079], [0.225, 8.577, 15.778], [6.476, 9.88, 14.308], [3.459, 10.0, 9.038], [6.709, 4.763, 18.392], [0.466, 3.497, 7.066], [2.461, 7.602, 9.018], [1.73, 3.225, 13.442], [6.526, 1.433, 5.975], [9.177, 8.048, 15.74], [8.234, 2.994, 7.728], [7.17, 10.283, 11.002], [9.153, 5.465, 6.998], [8.842, 8.065, 12.587], [0.237, 0.942, 13.26], [6.089, 9.77, 7.209], [7.515, 1.383, 11.242], [6.473, 4.029, 14.577], [8.081, 5.749, 9.316], [0.652, 9.485, 11.357], [4.945, 4.429, 14.654], [5.876, 3.805, 6.589], [2.247, 7.162, 13.145], [10.407, 8.315, 12.191], [6.043, 5.763, 11.092], [2.072, 4.208, 10.802], [10.291, 7.312, 8.311], [7.688, 7.738, 7.786], [4.943, 3.433, 7.9], [0.251, 2.564, 13.299], [8.811, 6.591, 8.119], [9.366, 3.856, 6.846], [3.839, 0.305, 6.544], [3.912, 7.871, 11.054], [5.399, 0.698, 6.941], [2.34, 3.077, 11.948], [6.895, 3.16, 15.921], [8.595, 8.086, 14.19], [2.185, 9.46, 11.848], [1.154, 5.972, 12.997], [7.001, 2.827, 11.794], [5.242, 8.067, 8.999], [7.981, 4.052, 11.342], [1.134, 5.378, 11.46], [3.756, 8.474, 9.57], [8.5, 3.417, 5.456], [6.584, 8.789, 8.376], [5.472, 3.194, 11.386], [10.234, 6.114, 13.678], [1.533, 9.385, 7.396], [3.312, 3.668, 7.689], [7.314, 9.8, 9.425], [4.422, 0.86, 13.693], [0.505, 9.265, 9.788], [5.182, 1.82, 8.131], [3.135, 8.275, 12.39], [6.93, 2.77, 13.45], [5.11, 4.555, 10.567], [1.046, 8.33, 8.574], [0.138, 0.468, 11.726], [8.456, 10.163, 22.648], [4.958, 1.098, 24.176], [8.422, 7.459, 20.296], [1.594, 0.56, 18.687], [1.47, 9.946, 20.488], [5.013, 6.134, 18.458], [8.288, 9.992, 20.276], [6.26, 9.832, 18.552], [9.816, 3.007, 17.502], [10.204, 6.03, 22.367], [1.452, 4.911, 22.652], [3.206, 0.775, 22.364], [3.204, 6.022, 22.358], [10.226, 10.133, 18.617], [10.206, 0.78, 22.356], [4.906, 9.877, 20.625], [1.201, 5.952, 18.718], [6.706, 7.498, 23.749], [1.454, 1.097, 24.177], [3.781, 4.449, 18.157], [3.244, 0.813, 15.299], [1.452, 3.539, 24.127], [1.324, 7.402, 20.339], [3.164, 1.569, 19.604], [4.951, 3.54, 24.131], [8.437, 6.115, 18.763], [3.204, 3.496, 22.17], [1.736, 10.591, 16.706], [6.895, 3.522, 19.968], [8.453, 6.35, 24.183], [4.676, 6.99, 16.669], [1.771, 4.674, 20.243], [3.026, 7.046, 18.618], [8.284, 2.246, 18.777], [10.205, 8.753, 22.17], [6.705, 8.752, 22.166], [6.649, 8.525, 20.087], [10.206, 7.5, 23.755], [4.955, 6.349, 24.172], [4.958, 7.333, 20.149], [10.206, 3.504, 22.169], [9.978, 4.782, 18.397], [3.206, 7.495, 23.745], [3.205, 8.748, 22.162], [10.207, 2.247, 23.75], [6.707, 0.779, 22.359], [6.706, 2.245, 23.754], [3.338, 3.534, 19.925], [6.739, 0.737, 16.748], [8.456, 1.097, 24.176], [1.455, 10.162, 22.648], [3.206, 2.245, 23.755], [10.171, 8.637, 20.064], [5.047, 4.492, 20.483], [8.455, 8.792, 24.122], [3.116, 8.395, 20.155], [4.954, 8.79, 24.12], [8.457, 3.539, 24.124], [4.955, 4.907, 22.652], [6.706, 6.026, 22.36], [8.456, 4.914, 22.654], [1.046, 2.412, 18.174], [1.777, 5.936, 16.751], [8.276, 4.834, 20.452], [1.458, 8.79, 24.121], [4.957, 10.161, 22.648], [5.605, 2.108, 18.991], [8.236, 10.746, 18.227], [1.457, 6.349, 24.178], [4.083, 2.15, 16.567], [6.7, 3.5, 22.173], [10.174, 7.314, 18.502], [1.452, 0.322, 14.167], [4.688, 0.447, 19.159], [7.522, 5.175, 14.262], [9.521, 0.332, 14.123], [8.879, 6.554, 16.309], [2.44, 2.651, 14.745], [6.784, 7.323, 18.31], [4.098, 9.627, 15.958], [6.052, 8.83, 16.419], [3.22, 4.372, 15.952], [1.874, 4.787, 13.876], [8.308, 9.133, 16.612], [9.817, 3.764, 15.714], [9.202, 5.274, 14.957], [5.798, 2.289, 17.126], [0.155, 10.44, 15.725], [7.689, 1.153, 14.887], [2.67, 8.083, 16.662], [9.408, 1.098, 16.606], [3.274, 9.683, 18.546]]}, "notes_on_the_results": {"known_limit": "Where our DFT code holds a lanthanide's 4f shell in the core, it uses pslibrary's PAW files with an added f projector. That projector was set by agreement with VASP, so a repeat in VASP isn't wholly independent. "}, "run_times": ["melt and quench of 2 cells with the learned potential PET-MAD, 64 runs (164 atoms): 2,379 to 7,115 s each on 4 vCPUs (AMD EPYC, Intel Xeon).", "r²SCAN relaxation in our DFT code, 128 runs (164 atoms): 133 to 1,207 s each on 16 vCPUs (AMD EPYC, Intel Xeon).", "HSE06 single point in our DFT code, 4 runs (164 atoms): 446 to 975 s each on 16 vCPUs (AMD EPYC, Intel Xeon)."]}